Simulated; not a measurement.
{"formula": "Sr2Ge3O8", "space_group": "C2/m", "property": "point defect", "of": {"defect": "Li on Sr's site"}, "method": {"name": "r²SCAN supercell at one k-point, searched from several starting structures in PBEsol, corrected for its size, and set against HSE06's band edges", "program": "VASP 6.6.1, with our DFT code for the band edges and the permittivity, and pydefect 0.10.1 for the correction", "known_error": "Twenty-four acceptors' levels were 0.26 eV from measured ones on average, and mostly too deep; formation energies were 0.5 eV off for Schottky and Frenkel pairs, nearly all in halides, and a like calculation of neutral oxygen vacancies was 0.8 eV off."}, "notes": ["Charges from +3 to −1 were calculated, in a supercell of 78 atoms whose images lie 9.9 Å apart. There, at one mean-value k-point, away from Γ, VASP relaxed 14 defect structures with PBEsol, and then, with r²SCAN, the best at each charge that the defect held. A relaxation stops, often at its first step in the second functional, once it is predicted to gain under 4 meV more in the first or 8 meV in the second, and that gain is counted. One that runs out of steps may have up to 50 meV left. The size correction (after Kumagai and Oba) uses a static permittivity of 8.1 to 15.4 by axis.", "The remaining notes are on the crystal's structure and ground state.", "The gap in r²SCAN is typically 20 to 30% too narrow, by our tests."], "caution": "Some of these results are doubtful; see the notes after them.", "values": {"host_band_gap_eV": 4.67, "stable_charges": null, "transition_levels": [{"charges": "+2/+1", "above_valence_band_eV": null, "below_conduction_band_eV": null}, {"charges": "+1/0", "above_valence_band_eV": null, "below_conduction_band_eV": null}, {"charges": "0/-1", "above_valence_band_eV": 1.19, "below_conduction_band_eV": 3.48}], "formation_energy_with_fermi_level_at_valence_band_top_eV": {"+2": 0.24, "+1": null, "0": 1.58, "-1": 2.77}, "formation_energy_with_fermi_level_in_mid_gap_eV": 0.44, "growth_for_these_energies": {"favours_the_defect": "most", "chemical_potentials_from_elements_at_0_K_eV": {"Li": -3.09, "Sr": -6.02}, "in_equilibrium_with": ["the phases into which the crystal would decompose, in its place", "O₂ gas at 1000 K and 1 bar", "solid SrGeO₃ from the Materials Project", "solid SrGe₄O₉ from the Materials Project", "solid Li₂GeO₃ from the Materials Project"]}, "unpaired_electrons": {"+2": 1, "+1": 0, "0": 1, "-1": 0}, "capture_of_a_carrier": {"charge_before": 0, "captures": "electron", "zero_phonon_line_eV": 3.47, "relaxation_energy_eV": 1.24, "mean_phonon_energy_meV": 63, "huang_rhys_factor": 19.8, "classical_barrier_to_nonradiative_capture_eV": 1.01, "emission_peak_if_radiative_eV": 2.24, "emission_width_at_300_K_eV": 0.72}}, "structure": {"cell": {"a": 11.768, "b": 5.973, "c": 4.969, "beta": 109.83}, "sites": [["Sr", "4i", 0.2778, 0, 0.8312], ["Ge", "2a", 0, 0, 0], ["Ge", "4h", 0, 0.2639, 0.5], ["O", "4i", 0.0936, 0, 0.3969], ["O", "4i", 0.3983, 0, 0.5256], ["O", "8j", 0.0904, 0.218, 0.8828]], "relaxed_in": "r²SCAN", "starting_structure": "a calculated one from the Alexandria database"}, "ground_state": {"method": "r²SCAN", "program": "our DFT code", "energy_above_hull_meV_per_atom": 51, "magnetic_order": "none"}, "notes_on_the_results": {"notes": ["Aligned by the mean electrostatic potential, HSE06's valence-band top lies 0.86 eV below r²SCAN's, and its conduction-band bottom 0.32 eV above r²SCAN's, whose gap is 3.49 eV with the supercell's settings. Unless it is said below, a deep level stays put while those edges move, so its depth changes by that edge's shift.", "At a charge of −1, it has 3 O at 1.91 Å, where Sr had 6 O at 2.40 to 2.65 Å (of which 3 O are now 3.34 to 3.64 Å away), and lies 1.0 Å off the site. At a charge of 0, with one unpaired electron and 82% of the atoms' spin on two O, it has 3 O at 1.90 Å, where Sr had 6 O at 2.40 to 2.65 Å (of which 3 O are now 3.44 to 3.55 Å away), and lies 1.1 Å off the site. At a charge of +2, with one unpaired electron and 85% of the atoms' spin on two O, it has 3 O at 1.87 to 2.10 Å, where Sr had 6 O at 2.40 to 2.65 Å (of which 3 O are now 3.18 to 3.37 Å away), and lies 0.8 Å off the site, and one O atom has moved 1.2 Å off its site, and two O have formed a bond of 1.51 Å.", "These energies put the crystal 51 meV per atom above its competing phases of other formulas, so it is taken as level with them, which narrows the chemical potentials' range or fixes them.", "At a charge of 0 the defect can capture an electron from the conduction-band bottom, which frees 3.47 eV. The atoms then move, by 2.2 amu^½ Å in mass-weighted distance, and give 1.24 eV to phonons, so the emission peaks at 2.24 eV. Of that relaxation, 0.33 eV is the correction for the cell's size, mostly for the ions' polarisation beyond it. The motion and its forces are only those within the cell. By the forces that set off that motion, the phonons' mean energy is 63 meV, and so the Huang–Rhys factor is 20. That makes the band 0.66 eV wide at half its height in the cold, and 0.72 eV at 300 K. The two states' parabolas cross 1.0 eV up, which is the classical barrier to capture without light. Any error in HSE06's gap passes into these energies. Stiff modes rule the phonons' mean energy, so the Huang–Rhys factor is a lower bound. In our tests in GaN, this method's emission peaks were 0.15 to 0.9 eV too low.", "The closed shell at a charge of +1 came out unstable beside a stable open one, from whose structure it wasn't started. So a lower form or spin of it may have been missed, and its energy and levels aren't settled.", "These numbers aren't settled, and are only for information. The charges that came out stable are +2, 0 and −1. With the Fermi level at the valence-band top, the formation energy came out at 1.09 eV at a charge of +1. Counted from the valence-band top, the runs put the level (+2/0) at 0.67 eV.", "O₂ is taken as no richer than at 1000 K and 1 bar, and all else is at 0 K. With the Fermi level less than 1.90 eV below the conduction-band bottom its energy is below zero, so it would form until it had pushed the Fermi level back. No growth is in equilibrium with so unstable a crystal. Its own atoms' chemical potentials are on average 0.05 eV higher than those that are used, and one element's may be many times that, which would shift the formation energies, but not the levels.", "Its structure at a charge of +1 isn't described here, and may differ by bonds that are broken or made. Only the nearest neighbours are listed, so longer bonds may be left out. HSE06 often makes so wide a gap too narrow, by a few tenths of an eV or, in the widest, by over 2 eV, so levels may lie further from one edge or both than is given, and one just inside the true gap may be missed. The edges' error also passes into the formation energies of charged states, and of those with a shallow or localised carrier."]}, "run_times": {"this_property": ["Our DFT code, r²SCAN single point (13 atoms, 60 k-points): 10 s on 4 vCPUs (Intel Xeon).", "Our DFT code, HSE06 single point with band energies (13 atoms, 32 k-points, bands at 2 k-points): 39 s on 16 vCPUs (Intel Xeon).", "Our DFT code, r²SCAN single point with band energies (13 atoms, 135 k-points, bands at 4 k-points): 15 s on 4 vCPUs (Intel Xeon).", "Our DFT code, r²SCAN DFPT Γ-point phonons, permittivity and Born charges with their ground state (13 atoms, 60 k-points, further k-points of its own for the field's response): 25 s on 16 vCPUs (AMD EPYC).", "pydefect, finite-size charge corrections, 16 runs: 2 s each on 4 vCPUs, summing to 32 s.", "Its runs, timed or not, include those on the perfect crystal, and any on an element, but not those behind its hull of competing phases."]}}